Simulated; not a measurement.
{"formula": "LaMoF6", "space_group": "C2/m", "property": "relaxed structure and formation energy", "method": {"name": "r²SCAN+U (U = 2.7 eV on Mo)", "program": "dft", "known_error": "On oxides and halides with a U in our tests, it missed measured formation enthalpies by 0.03 eV per atom and volumes by 1% on average. Its competing phases and elements may have used any of our builds. Put on one zero, their energies agreed within 0.13 meV per atom in nine of ten, but about one magnetic run in fifty ended in another state."}, "notes": ["The hull is built from a list of measured and predicted phases of these elements, in the same method. Most of those were relaxed by a learned potential and then loosely by DFT, which in a few left the potential's cell as it was.", "The energies of the metals with a U, and of O₂, F₂ and Cl₂, each have a shift that is fitted to measured formation enthalpies.", "In our tests on fluorides of Cr and Co, the method favoured the metal's higher valence by about 0.2 eV per metal atom, which bears on the energy above the hull.", "A label such as F1 counts that element's sites, in the structure's order.", "The formation energy is relative to double hcp La, Mo's fitted energy and F₂'s fitted energy.", "Our list of phases has no other structure of this formula, so none was compared.", "The gap in r²SCAN+U may be too narrow, but a U on Mo or W can also open a gap in a crystal that is really a metal.", "r²SCAN+U can choose the wrong magnetic order, or give one to a crystal that really has none."], "caution": "Some of these results are doubtful; see the notes after them.", "structure": {"cell": {"a": 6.661, "b": 6.4, "c": 5.652, "beta": 108.71}, "sites": [["La", "2a", 0, 0, 0], ["Mo", "2d", 0, 0.5, 0.5], ["F", "4i", 0.1828, 0, 0.4461], ["F", "8j", 0.1058, 0.2994, 0.8031]], "relaxed_in": "r²SCAN+U (U = 2.7 eV on Mo)", "before_relaxation": {"source": "a calculated one from the Alexandria database", "space_group": "C2/m", "cell": {"a": 7.321, "b": 6.445, "c": 5.667, "beta": 110.17}, "sites": [["La", "2a", 0, 0, 0], ["Mo", "2d", 0, 0.5, 0.5], ["F", "4i", 0.2017, 0, 0.4352], ["F", "8j", 0.0909, 0.2892, 0.8026]]}}, "values": {"formation_energy_eV_per_atom": -3.57, "energy_above_hull_meV_per_atom": 89, "band_gap_eV": 3.87, "gap_is_direct": false, "least_direct_gap_eV": 3.88, "density_g_per_cm3": 5.08, "volume_Å3_per_atom": 14.26, "magnetic_order": "ferromagnetic", "kind_of_order_is_decided_in_this_method": false, "net_moment_μB_per_formula_unit": 3.0, "dimensions_of_bonding": 3, "is_polar": false, "nearest_neighbours_Å": {"Mo–F": 2.04, "La–F": 2.42}, "neighbours": {"La": "10 F (2 at 2.42, 4 at 2.43 and 4 at 2.81 Å)", "Mo": "6 F (2 at 2.04 and 4 at 2.07 Å) [MoF₆ octahedron, angles 76 to 104°]", "F1": "1 Mo at 2.04 Å and 1 La at 2.42 Å", "F2": "1 Mo at 2.07 Å and 2 La at 2.43 and 2.81 Å"}, "shortest_distances_of_other_pairs_Å": {"La–Mo": 3.61}, "lowest_mixture_of_other_formulas": [{"formula": "LaF3", "space_group": "P-3c1", "share_of_atoms": 0.5, "formation_energy_eV_per_atom": -4.524, "structure_is_from": "the Materials Project"}, {"formula": "MoF3", "space_group": "R-3c", "share_of_atoms": 0.5, "formation_energy_eV_per_atom": -2.795, "structure_is_from": "the Materials Project"}], "energy_above_that_mixture_meV_per_atom": 89}, "notes_on_the_results": {"notes": ["DFT reaches this structure both by itself and after a learned potential has taken the relaxation's first steps. No distortion of lower symmetry was looked for, except any that an order of spins or orbitals brings, so the crystal may be unstable against one.", "The lowest orders that were compared lie within 1 meV per magnetic atom of each other, so in this method the crystal would order only below about 10 K, if at all, unless other pairs of spins couple more strongly.", "Through its 10 F, La shares faces with 2 Mo, edges with 4 La, and corners with 4 Mo. Through its 6 F, Mo shares faces with 2 La, and corners with 4 La.", "The magnetic order is undecided, since the lowest states are too close to rank with confidence.", "Occupations of the d shells' natural orbitals, out of 1 for each spin, with U = 2.7 eV on Mo: Mo, majority 0.99, 0.98, 0.97, 0.24, 0.22 and minority 0.21, 0.19, 0.10, 0.08, 0.07.", "The band gap runs from the top of the valence bands at the zone-boundary point k = (0, 0, 0.5) in the majority spin to the bottom of the conduction bands at the zone-boundary point k = (0, 0, 0.5) in the other. The least direct gap within one spin lies at the zone-boundary point k = (0, 0, 0.5). Here k is in the reciprocal axes of the conventional cell."]}, "run_times": {"relaxation_and_ground_state": ["The learned potential PET-MAD, first guess at the structure, which DFT may not use (8 atoms): 13 s on 4 vCPUs (Intel Xeon).", "r²SCAN+U single point, 15 runs: from 10 s (8 atoms, 100 k-points, light settings) to 22 s (8 atoms, 320 k-points, spin-polarised) on 4 vCPUs (AMD EPYC), summing to 3.3 min.", "r²SCAN+U single point, 9 runs (spin-polarised): from 6 s (16 atoms, 48 k-points, light settings) to 19 s (32 atoms, 96 k-points) on 16 vCPUs, summing to 91 s.", "r²SCAN+U relaxation, 3 runs (spin-polarised): from 7 s (16 atoms, 48 k-points, 2 steps) to 10 s (16 atoms, 48 k-points, 8 steps) on 16 vCPUs, summing to 27 s.", "r²SCAN+U relaxation, 2 runs (8 atoms, spin-polarised): 11 s (50 k-points, 2 steps) and 19 s (48 k-points, 7 steps) on 4 vCPUs (AMD EPYC).", "r²SCAN+U single point with band energies, 2 runs (8 atoms, 384 k-points, spin-polarised): 11 s (bands at 25 k-points) and 16 s (bands at 169 k-points) on 16 vCPUs (AMD EPYC).", "Together these used 55 vCPU-minutes."]}}